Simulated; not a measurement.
{"formula": "Co3O4", "space_group": "Fd-3m", "property": "relaxed structure and ground state", "method": {"name": "vdW-DF3-opt2", "program": "VASP 6.6.1", "in_general": "The crystal is relaxed with density functional theory in VASP, a plane-wave PAW code, using vdW-DF3-opt2, a nonlocal van der Waals functional, with spin. DFT starts from a learned potential's guess (PET-MAD or PET-OMat) where that lies near the starting structure, and from the starting structure too where the guess goes far. A few collinear magnetic orders are tried wherever a moment survives, and the relaxation keeps the starting symmetry unless such an order lowers it. All this is at 0 K, for perfectly ordered crystals, without zero-point energy, spin–orbit coupling or a Hubbard U. VASP gives the energies, forces and stresses, and our own optimiser moves the atoms and the cell, with the stress corrected for the finite cutoff.", "caveats": ["This functional's exchange is a GGA's, which makes a magnetic insulator's gap far too narrow, or closes it. In our test rev-vdW-DF2 gave NiCl₂ 1.0 eV, where HSE06 gave 4.2."]}, "notes": ["This functional's exchange is a GGA's, which makes a magnetic insulator's gap far too narrow, or closes it. In our test rev-vdW-DF2 gave NiCl₂ 1.0 eV, where HSE06 gave 4.2."], "structure": {"origin_choice": 2, "cell": {"a": 8.045}, "sites": [["Co", "8a", 0.125, 0.125, 0.125], ["Co", "16d", 0.5, 0.5, 0.5], ["O", "32e", 0.2626, 0.2626, 0.2626]], "relaxed_in": "vdW-DF3-opt2", "starting_structure": "a measured one from the Crystallography Open Database", "before_relaxation": {"space_group": "Fd-3m", "origin_choice": 2, "cell": {"a": 8.082}, "sites": [["Co", "8a", 0.125, 0.125, 0.125], ["Co", "16d", 0.5, 0.5, 0.5], ["O", "32e", 0.2627, 0.2627, 0.2627]]}}, "values": {"volume_Å3_per_atom": 9.3, "density_g_per_cm3": 6.14, "formation_energy_eV_per_atom": -1.205, "band_gap_eV": 0.28, "least_direct_gap_eV": 0.28, "magnetic_order": "antiferromagnetic", "net_spin_moment_μB_per_formula_unit": 0.0, "largest_atomic_spin_moment_μB": 2.08}, "measured": ["Measured at 301 K: a = 8.082 Å (Physics and Chemistry of Minerals 17, 168, 1990; COD 9005887). The relaxed volume is 1.4% smaller. In the measured cell, the relaxed fractional coordinates put every atom within 0.01 Å of its measured place."], "notes_on_the_results": {"notes": ["Relaxed Co₃O₄: space group Fd-3m, 14 atoms in the primitive cell, 9.30 Å³ per atom, 6.14 g/cm³", "Neighbours: Co1 has 4 O at 1.92 Å [CoO₄ tetrahedron]. Co2 has 6 O at 1.92 Å [CoO₆ octahedron, angles 84 to 96°]. O has 4 Co at 1.92 Å. The shortest Co–Co distance is 2.84 Å.", "Formation energy: −1.205 eV per atom, from ferromagnetic hcp Co (space group P6_3/mmc) and O₂ molecules.", "Magnetism: antiferromagnetic, with no net moment. Spins are opposed in all of the Co1–Co1 pairs at 3.48 Å. The spins form alternating (100) layers, 2.0 Å apart. The moments within atomic spheres, whose radii are about 0.4 of each atom's shortest bond and so grow with it, are Co1 ±2.08, O ±0.06 μB.", "This is the lowest state found from 11 collinear starts. On the structure relaxed from parallel spins, rougher runs with fewer k-points give the states these energies in meV per magnetic atom, by the share of Co1–Co1 pairs that are opposed: this order (all at 3.48 Å), −35; 3/4 at 3.48 Å, −26; half at 3.48 Å, −17.0; parallel, 0. With the full k-points, and relaxed only where that promised a gain, this state lies 37 meV per magnetic atom below parallel spins. Relaxing this order promised next to no gain, so its structure is the one to which the parallel start relaxed. The list leaves out further states, from +3.4 up. The atoms that count as magnetic here are 1/3 of the Co.", "Band gap (vdW-DF3-opt2): 0.28 eV, direct, at X."]}, "run_times": {"this_calculation": ["VASP, vdW-DF3-opt2 single point, 11 runs (14 atoms): from 38 s (4×4×4 k-mesh, light settings) to 29 min (5×5×5 k-mesh, spin-polarised, light settings) on 16 vCPUs, summing to 62 min.", "VASP, vdW-DF3-opt2 single point, 3 runs (28 atoms, 32 k-points, spin-polarised, light settings): 2.6 to 4.0 min each on 32 vCPUs (Intel Xeon), summing to 9.3 min.", "The learned potential PET-OMat, finite-difference Hessian to precondition DFT's relaxation (14 atoms): 10 s on 4 vCPUs (AMD EPYC).", "VASP, vdW-DF3-opt2 relaxation (14 atoms, 4×4×4 k-mesh, spin-polarised, 4 steps): 7.5 min on 16 vCPUs (AMD EPYC).", "VASP, vdW-DF3-opt2 single point with band energies (14 atoms, 6×6×6 k-mesh, bands at 49 k-points, spin-polarised): 7.6 min on 16 vCPUs (AMD EPYC).", "Together these used 25 vCPU-hours."]}}